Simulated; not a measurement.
{"material": "amorphous Sr₁O₀.₇₃N₀.₁₈ on Si", "family": "amorphous insulators on silicon, germanium and other cubic channels", "design": {"channel": "Si", "host": "Sr", "guest": null, "share": 0.3, "nitrogen": 0.2}, "method": "Our DFT code. PAW at 500 eV. The learned potential PET-MAD quenches ten periodic stacks of the insulator and the channel, which r²SCAN relaxes for up to about eight steps. They line up the two sides' potentials in r²SCAN. The insulator's edges are medians over six cells of the glass alone, which PET-MAD quenches and r²SCAN relaxes, from PBE0 with 1/ε∞ of exact exchange in a snapshot of their vibrations. The channel's are HSE06's, with spin–orbit shifts. VASP gives ε∞, the channel's lattice and those shifts.", "check_against_measurements": {"summary": "This method failed its check, against internal photoemission from one group on 12 channels and photoemission from seven groups on silicon. Between channels, a change in the insulator's conduction edge over the channel's valence edge was 0.68 eV off (root mean square), where 0.5 was allowed and predicting no change gives 0.70. A change of insulator was 0.69 eV off for electrons, against 0.64, and 0.87 for holes, against 0.92. Without silica, both were about twice as far off as predicting no change. Against internal photoemission, the conduction edges of insulators other than silica lay 0.5 eV too low on silicon, on average, and 0.5 eV too high on germanium. Barriers for holes were 0.7 eV too high on average, and Al₂O₃'s and HfO₂'s on silicon 0.9 to 2.3 eV too high. Nine of the alloy channels weren't compared, SiGe among them. The channel's gap, which the barrier for electrons subtracts, is unchecked, as are the density, the permittivity and the bonds.", "properties": {}}, "no_result": "Only 0 of the 6 cells of the glass could be calculated.", "run_times": ["r²SCAN and HSE06 on the channel's crystal in our DFT code (8 atoms): 26 s on 16 vCPUs (Intel Xeon).", "melt, quench and vibrations of the glass with PET-MAD, 6 runs (103 atoms): 785 to 1,184 s each on 4 vCPUs (Intel Xeon).", "melt and quench of the insulator on the channel with PET-MAD, 10 runs (217 atoms): 531 to 1,132 s each on 16 vCPUs (AMD EPYC, Intel Xeon).", "r²SCAN relaxation of the stack in our DFT code, 10 runs (217 atoms): 235 to 865 s each on 16 vCPUs (AMD EPYC, Intel Xeon)."]}